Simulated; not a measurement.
{"formula": "LiNbSe2", "space_group": "P6_3/mmc", "property": "orbital make-up of the electronic states", "method": {"name": "r²SCAN, with Löwdin's projections of the states", "program": "our DFT code", "known_error": "In our tests on 61 crystals, our DFT code and VASP agreed within 0.05 eV on a centre and 1 point on a share nine times in ten, but another choice of orbitals often changes a share by 10 to 60% of itself, and typically moves a centre by 0.1 eV, or by 0.3 for an early metal's d and 0.7 for a metal's p."}, "notes": ["Our DFT code projects the states on free atoms' orbitals, made orthogonal by Löwdin's method, and our own script averages over energy, so counts and shares are approximate.", "A shell's centre is the mean energy of the middle 80% of its filled states, over all its element's atoms, and its marks are the means around their 10% and 90% points. Its count includes its share of the bonds, so a formally empty shell has one too.", "Energies are from the valence-band top, and states are counted down to −17 eV. A shell may have gaps between its marks, so its centre is a mean and needn't be a level. Weight in a distant band can pull a mark far out, and the centre too.", "The shares of the highest filled and the lowest empty state are means over any states that are degenerate with them. Those within 0.3 eV can differ, since a flatter band nearby can outweigh that state.", "The rest of the states lies in shells that aren't named, such as most elements' outer s, or in no orbital, as between the atoms. Most metals' empty p shells aren't projected on, so their neighbours' counts and shares take in part of that weight.", "These states are calculated without spin–orbit coupling, which would split Se 4p."], "structure": {"cell": {"a": 3.524, "c": 13.556}, "sites": [["Li", "2a", 0, 0, 0], ["Nb", "2b", 0, 0, 0.25], ["Se", "4f", "1/3", "2/3", 0.1277]], "relaxed_in": "r²SCAN", "starting_structure": "a calculated one from the Materials Project"}, "values": {"filled_shells": {"Nb 4d": {"electrons_per_atom": 4.2, "centre_eV": -3.11, "lower_mark_eV": null, "upper_mark_eV": -0.8}, "Se 4p": {"electrons_per_atom": 4.6, "centre_eV": -4.24, "lower_mark_eV": -6.1, "upper_mark_eV": -2.6}}, "shares_within_0.3_eV_of_the_valence_band_top_percent": {"Nb 4d": 73, "Se 4p": 22, "the rest": 5}, "shares_within_0.3_eV_of_the_conduction_band_bottom_percent": {"Nb 4d": 63, "Se 4p": 18, "the rest": 20}, "shares_of_the_highest_filled_state_percent": {"Nb 4d": 72, "Se 4p": 22, "the rest": 6}, "shares_of_the_lowest_empty_state_percent": {"Nb 4d": 63, "Se 4p": 16, "the rest": 21}}, "ground_state": {"method": "r²SCAN", "program": "our DFT code", "energy_above_hull_meV_per_atom": 0, "magnetic_order": "none"}, "notes_on_the_results": {"notes": ["Part of Nb 4d lies far down, among the s bands, which pull its lower mark down to −8.3 eV, so that isn't given as a value.", "The remaining notes are on the crystal's structure and ground state.", "At its size, the gap in r²SCAN is typically 20 to 40% too narrow, by our tests, and can be under half the real one."]}, "run_times": {"this_property": ["Our DFT code, r²SCAN single point with density of states (8 atoms, 300 k-points, 1,296-point k-mesh for the density of states): 9 s on 16 vCPUs (Intel Xeon)."]}}